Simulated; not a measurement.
{"formula": "Sr2ZrO4", "space_group": "I4/mmm", "property": "refractive index and optical absorption", "method": {"name": "r²SCAN by independent particles, moved to HSE06's gap, without excitons, local fields, phonons or spin–orbit coupling", "program": "dft", "known_error": "In our tests on 54 crystals with direct gaps over 1.2 eV, it missed the refractive index measured below the gap by 3% on average, while Abbe numbers were about a quarter too high, and absorption near the edge was often only half the measured."}, "notes": ["The remaining notes are on the crystal's structure and ground state.", "The gap in r²SCAN is typically 20 to 30% too narrow, by our tests."], "caution": "The crystal's structure or ground state is in some doubt; see the notes after the results.", "values": {"refractive_index_at_long_wavelengths": 1.91, "electronic_permittivity": 3.64, "refractive_index_at_589_nm": 1.94, "refractive_index_at_589_nm_by_polarisation": {"across c": 1.93, "along c": 1.97}, "birefringence_at_long_wavelengths": 0.041, "birefringence_at_589_nm": 0.043, "abbe_number": 38, "onset_of_direct_absorption_at_1_per_μm_eV": 5.68, "onset_above_band_gap_eV": 0.95, "onset_of_direct_absorption_at_10_per_μm_eV": 5.93, "direct_absorption_at_589_nm_per_μm": 0, "efficiency_of_an_ideal_solar_cell_0.5_μm_thick_by_direct_absorption_percent": 0.0}, "structure": {"cell": {"a": 4.12, "c": 12.752}, "sites": [["Sr", "4e", 0, 0, 0.3528], ["Zr", "2a", 0, 0, 0], ["O", "4c", 0, 0.5, 0], ["O", "4e", 0, 0, 0.1653]], "relaxed_in": "r²SCAN", "starting_structure": "a calculated one from the Materials Project"}, "ground_state": {"method": "r²SCAN", "program": "dft", "energy_above_hull_meV_per_atom": 34, "magnetic_order": "none"}, "notes_on_the_results": {"notes": ["Every transition is moved up by 1.05 eV, which makes the least direct gap 4.95 eV, as in HSE06. The band gap in HSE06 is 4.73 eV, and without phonons nothing is absorbed between the two.", "The transition across r²SCAN's least direct gap, at Γ, is forbidden or nearly so: its Kane energy 2|p|²/m is under 0.01 eV. The first transition at that point whose mean Kane energy is 1 eV or more lies 0.73 eV higher.", "Direct absorption that is under 1 per μm, but can still matter in a thick piece, begins at the least direct gap of 4.95 eV.", "The polarisations' onsets lie close together: their spread, from where one reaches 1 per μm to where all do, is 0.07 eV.", "Up to 12 eV, the mean ε₂, smoothed, has peaks of 5.5 at 6.9 eV, 4.7 at 10.0 eV and 4.6 at 10.6 eV.", "The onsets share the error of HSE06's gap. In our tests on crystals other than halides to which it gave 4 to 6 eV, HSE06 missed 14 measured band gaps by 0.4 eV on average, nearly always too narrow, and 28 edges of absorption by as much, either way.", "The remaining notes are on the crystal's structure and ground state.", "Another structure of this formula, one built by analogy in space group P4_2/ncm, lies 20 meV per atom below the crystal."]}, "run_times": {"this_property": ["HSE06 single point with band energies (7 atoms, 75 k-points, bands at 6 k-points): 6 s on 16 vCPUs (Intel Xeon).", "r²SCAN single point with independent-particle optics, 2 runs (7 atoms, 147 k-points): 5 s (1 k-point for the optics, 29 empty bands) and 34 s (39 empty bands) on 4 vCPUs (AMD EPYC).", "Together these used 4.2 vCPU-minutes."]}}